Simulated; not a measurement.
{"step": "CH3N(C)CHCO* → CH3N(C)CH* + CO*", "face": "Co(0001)", "about": "Part of a network of reactions for the thermal atomic layer deposition of Co on itself. The slab was cut from the crystal at rev-vdW-DF2's lattice (a = 2.478, c = 4.003 Å), and is 6.0 Å thick, with its lowest 50% of atoms held. It's a magnet in rev-vdW-DF2, with up to 1.7 μB on an atom, and the learned potentials that proposed its structures take no spin. In rev-vdW-DF2's tests of this slab with Cl, CO and an adatom, a finer k-mesh than the energies' moved an energy of adsorption by up to 0.02 eV (1.2%), a wider cell (where the site was the same) by 0.01 eV (0.7%), and more held layers by 0.02 eV (0.9%), where the percentages are of those energies' mean size. r²SCAN+rVV10 makes the clean slab a stronger magnet than rev-vdW-DF2 does (1.80 μB an atom against 1.67), and can stand apart on it: counted from CH₄ and H₂, it puts a C atom 0.67 eV higher, against at most 0.13 on the pure metals without spin.", "method": "Plane-wave PAW DFT in our DFT code. rev-vdW-DF2 made the structures and vibrations, from starts that learned potentials proposed, and r²SCAN+rVV10, optB88-vdW and RPBE are single points on those structures. optB88-vdW is close kin to rev-vdW-DF2, so their agreement shows little, and RPBE has no dispersion, so it binds large fragments too weakly. A star marks what is adsorbed. Each fragment is alone in its cell on a clean face, where a film that grows is crowded and rough. Energies are electronic, with no zero-point energy unless they say so. The slab is Co64, with its lowest 32 atoms held, in a cell of 0.85 nm² by 22.5 Å, with a dipole correction. Its k-mesh is 2×2 shifted for structures and 3×3 shifted for energies, which are extrapolated from a Gaussian smearing of 0.2 eV. Each energy had a search for lower electronic states. rev-vdW-DF2's also tested for a magnet, and the other methods have spin only where it found one. Wavenumbers are with the slab held still, so by the reduced mass the stretch of a bond to one of its atoms is too low, by up to about half where that atom is much the lighter. Reactants and products are each at their lowest found, and apart, from runs that aren't among those timed here. Atoms count as bonded within 1.22 times the sum of their covalent radii plus 0.1 Å, and hollows of different stacking aren't told apart.", "search": "The learned potential PET-MAD began 18 scans and 40 guesses with the bonds half made, and refined the lowest, which it also tried at 24 other places. Another learned potential climbed from 32 copies of the lowest tops. DFT tried 4 of the lowest paths, and a lower one may exist. Moves between sites and conformers are taken to be faster than the step. One calculator jumped between all these structures, which is the likely cause of any warning on its trajectory's energy.", "known_errors": ["Against 15 barriers of small molecules on Ru, Rh, Ir and NiAl, derived from measurements (three are those of functionals that match molecular beams, one of them RPBE), the mean absolute error was 0.41 eV (46% of the mean size) in rev-vdW-DF2, 0.50 (55%) in r²SCAN+rVV10, 0.35 (39%) in optB88-vdW and 0.16 (18%) in RPBE. On average rev-vdW-DF2 put the 7 from the gas 0.56 eV (77%) too low, the 5 splittings on the surface 0.29 eV (31%) too low and the 3 recombinations 0.28 eV (22%) too high. In rev-vdW-DF2, 29 differences between them of over 0.2 eV (0.87 on average) were 58% off, and 86% had the right sign. So rev-vdW-DF2 missed our pass mark (0.2 eV and 25%, with differences under 50% off and 85% right in sign). RPBE met it. Trends between faces are barely tested. No measured case had a halogen, a precursor or a large ligand, or was on Mo or a silicide.", "A random 162 steps were searched again on PET-MAD alone, about three times as hard and from another seed. In rev-vdW-DF2 its top was over 0.1 eV lower (about 14% of a typical barrier) in 24, and that much higher in 11. Only 10 of the lower ones were converged saddles that lead to the products, and those were at most 0.5 eV lower.", "As a test of the program alone, VASP made r²SCAN+rVV10 single points on the same structures for 1099 steps of smaller fragments without spin. Its barriers differed from our DFT code's by a mean 0.004 eV (0.6% of their mean size), and by at most 0.03."], "outcome": "The top is a saddle that was converged on DFT's forces, with a negative curvature along its mode. DFT relaxations from its two sides gave the structures before and after it. Those could stop at 0.05 eV/Å, so either may be a shelf and no true minimum.", "top_above_the_reactants_eV": {"rev-vdW-DF2": 0.65, "r²SCAN+rVV10": 0.89, "optB88-vdW": 0.72, "RPBE": 0.71, "range": "0.24 eV, 32% of their mean size (0.24 eV without RPBE)"}, "reaction_energy_eV": {"rev-vdW-DF2": -0.15, "r²SCAN+rVV10": 0.27, "optB88-vdW": -0.1, "RPBE": -0.03, "range": "0.42 eV, 305% of their mean size (0.42 eV without RPBE)", "signs": "differ"}, "rates": {"about": "By transition-state theory, at kT/h over the highest in free energy of the top and the two sides, with no tunnelling, diffusion or count of equivalent paths. Where two fragments meet, a constant is per site, and is to be multiplied by both coverages. The adsorbate's atoms vibrate harmonically on a rigid slab, with imaginary modes and those under 50 cm⁻¹ raised to that, which understates the entropy of what is loosely bound.", "°C": [200, 300, 400], "forward": {"rev-vdW-DF2_zero_point_change_to_the_top_eV": -0.07, "rev-vdW-DF2_prefactor_over_the_top_at_300_°C_per_s": "7.7e+12", "log10_rate_constant_per_s": {"rev-vdW-DF2": [6.6, 7.7, 8.5], "r²SCAN+rVV10": [4.0, 5.6, 6.8], "optB88-vdW": [5.9, 7.2, 8.1], "RPBE": [5.9, 7.2, 8.1], "range": [2.6, 2.1, 1.7], "range_without_RPBE": [2.6, 2.1, 1.7]}}, "backward": {"rev-vdW-DF2_zero_point_change_to_the_top_eV": 0.03, "rev-vdW-DF2_prefactor_over_the_top_at_300_°C_per_s": "2.4e+12", "log10_rate_constant_per_s": {"rev-vdW-DF2": [3.4, 5.0, 6.1], "r²SCAN+rVV10": [5.5, 6.6, 7.5], "optB88-vdW": [3.3, 4.9, 6.0], "RPBE": [4.1, 5.5, 6.5], "range": [2.2, 1.7, 1.5], "range_without_RPBE": [2.2, 1.7, 1.5]}}}, "in_rev-vdW-DF2": {"apart": {"CH3N(C)CHCO*": "C to 3 Co (×2); O to 2 Co", "CH3N(C)CH*": "C to 3 Co (×2); N to 1 Co", "CO*": "C to 3 Co"}, "along_the_path": {"before": {"eV_against_the_top_on_the_structures_mesh": 0.0, "parting_C7–C9_Å": 1.52, "bonded": "C to 3 Co; N to 1 Co; C to 2 Co; C to 1 Co"}, "top": {"eV_against_the_top_on_the_structures_mesh": 0.0, "parting_C7–C9_Å": 1.63, "bonded": "C to 3 Co; N to 1 Co; C to 2 Co; C to 1 Co"}, "after": {"eV_against_the_top_on_the_structures_mesh": -1.01, "parting_C7–C9_Å": 2.73, "bonded": "C to 3 Co (×3); N to 1 Co"}}, "at_the_top": {"bonds_to_the_slab_Å": {"C1–Co(s)": [1.85, 1.85, 1.95], "N2–Co(s)": [2.06], "C7–Co(s)": [2.02, 2.17], "C9–Co(s)": [1.77]}, "own_bonds_Å": {"C1–N2": 1.38, "N2–C3": 1.47, "N2–C7": 1.46, "C7–C9": 1.63, "C9–O10": 1.19}, "bader_charge_e": -0.85, "bader_charges_e": {"C1": -0.09, "N2": -1.06, "C3": 0.31, "C7": 0.03, "C9": 0.83, "O10": -1.08}, "work_function_eV": {"clean": 5.21, "with_it": 4.52}, "d_band_centre_of_the_bonded_atoms_when_clean_eV": -1.39, "moment_of_the_cell_μB": {"clean": 106.89, "with_it": 103.72}, "largest_move_of_a_slab_atom_Å": 0.17, "wavenumbers_cm-1": "229i 62 95 123 152 168 279 306 334 352 449 452 560 578 618 793 881 969 1089 1124 1153 1289 1394 1425 1434 1755 2942 2950 3014 3049", "structure_Å": "C1 0.00 0.00 1.19; N2 -0.86 -0.69 2.02; C3 -1.56 -0.09 3.17; H4 -2.62 -0.38 3.14; H5 -1.09 -0.43 4.10; H6 -1.48 1.00 3.08; C7 -1.07 -2.09 1.70; H8 -1.87 -2.53 2.31; C9 0.28 -3.00 1.90; O10 0.80 -3.30 2.92; Co(s) -0.07 1.48 0.08; Co(s) 1.24 -0.73 0.02; Co(s) -1.38 -0.74 0.03; Co(s) -0.05 -2.91 0.16"}}, "run_times": ["a search for a fragment's poses with the learned potential PET-MAD (74 atoms): 1,320 s on 16 vCPUs (Intel Xeon).", "a search for a step's saddles with the learned potential PET-MAD (74 atoms): 1,426 s on 16 vCPUs (Intel Xeon).", "rev-vdW-DF2 search for a saddle and its ends in our DFT code, with the learned potential PET-MAD choosing the steps, 2 runs (74 atoms): 1,370 to 2,843 s each on 16 vCPUs (Intel Xeon).", "rev-vdW-DF2 relaxation of a slab in our DFT code (64 atoms): 82 s on 16 vCPUs (Intel Xeon).", "rev-vdW-DF2 single point on a slab in our DFT code, with a search for lower electronic states, 3 runs (64 to 74 atoms): 138 to 310 s each on 16 vCPUs (Intel Xeon).", "r²SCAN+rVV10 single point on a slab in our DFT code, with a search for lower electronic states, 2 runs (64 to 74 atoms): 241 to 320 s each on 16 vCPUs (AMD EPYC).", "optB88-vdW single point on a slab in our DFT code, with a search for lower electronic states, 2 runs (64 to 74 atoms): 277 to 769 s each on 16 vCPUs (Intel Xeon).", "RPBE single point on a slab in our DFT code, with a search for lower electronic states, 2 runs (64 to 74 atoms): 124 to 158 s each on 16 vCPUs (AMD EPYC).", "searches for saddles and their ends with a learned potential, and not DFT (74 atoms): 20 s on one shared H100.", "rev-vdW-DF2 force constants of an adsorbate by finite differences in our DFT code, 2 runs (74 atoms): 730 to 1,161 s each on 16 vCPUs (AMD EPYC, Intel Xeon)."]}